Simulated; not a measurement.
{"formula": "Ge14Si17P", "space_group": "Pm", "property": "electric field gradients and quadrupole couplings", "method": {"name": "r²SCAN", "program": "dft", "known_error": "In our tests on 74 crystals, 83 quadrupole couplings of various elements lay typically 10% from the measured ones, and within 25% four times in five, though small ones can be far off."}, "notes": ["The gradients are for atoms at rest. Vzz is the tensor's principal value of largest size. A coupling is the size of eQVzz/h, for the isotope's tabulated quadrupole moment Q (Stone, IAEA, INDC(NDS)-0833, 2021). A site's number counts its element's sites in the structure's order."], "caution": "Some of these results are doubtful; see the notes after them.", "structure": {"cell": {"a": 5.501, "b": 3.931, "c": 31.171, "beta": 90.03}, "sites": [["Ge", "1a", 0, 0, 0], ["Ge", "1a", -0.0004, 0, 0.2499], ["Ge", "1a", -0.0005, 0, 0.5013], ["Ge", "1a", 0.0077, 0, 0.7471], ["Ge", "1a", 0.0098, 0, 0.8759], ["Ge", "1a", 0.2487, 0, 0.5662], ["Ge", "1a", 0.2499, 0, 0.3148], ["Ge", "1a", 0.2613, 0, 0.8117], ["Ge", "1a", 0.2601, 0, 0.0638], ["Ge", "1b", 0.5098, 0.5, 0.3139], ["Ge", "1b", 0.5123, 0.5, 0.5671], ["Ge", "1b", 0.7495, 0.5, 0.8747], ["Ge", "1b", 0.7595, 0.5, 0.126], ["Ge", "1b", 0.7604, 0.5, 0.3791], ["Si", "1a", 0.0083, 0, 0.6301], ["Si", "1a", 0.0106, 0, 0.1268], ["Si", "1a", 0.0098, 0, 0.3787], ["Si", "1a", 0.2594, 0, 0.188], ["Si", "1a", 0.2601, 0, 0.4397], ["Si", "1a", 0.2601, 0, 0.9385], ["Si", "1a", 0.285, 0, 0.6877], ["Si", "1b", 0.4998, 0.5, 0.9383], ["Si", "1b", 0.5007, 0.5, 0.1884], ["Si", "1b", 0.5003, 0.5, 0.4412], ["Si", "1b", 0.5101, 0.5, 0.8102], ["Si", "1b", 0.5104, 0.5, 0.0625], ["Si", "1b", 0.7495, 0.5, -0.0002], ["Si", "1b", 0.7562, 0.5, 0.7482], ["Si", "1b", 0.75, 0.5, 0.2498], ["Si", "1b", 0.7505, 0.5, 0.5025], ["Si", "1b", 0.7685, 0.5, 0.63], ["P", "1b", 0.5076, 0.5, 0.6884]], "relaxed_in": "r²SCAN", "starting_structure": "a calculated one from the Open Quantum Materials Database"}, "values": {"sites": {"Ge1": {"Vzz_1e21_V_per_m2": 1.98, "asymmetry": 0.08, "Vzz_axis": "towards a neighbouring Ge", "isotope": "73Ge", "quadrupole_coupling_size_MHz": 9.39, "highest_NQR_line_MHz": 1.56}, "Ge2": {"Vzz_1e21_V_per_m2": 2.32, "asymmetry": 0.06, "Vzz_axis": "towards a neighbouring Ge", "isotope": "73Ge", "quadrupole_coupling_size_MHz": 11.0, "highest_NQR_line_MHz": 1.83}, "Ge3": {"Vzz_1e21_V_per_m2": 3.0, "asymmetry": 0.19, "Vzz_axis": "towards a neighbouring Ge", "isotope": "73Ge", "quadrupole_coupling_size_MHz": 14.2, "highest_NQR_line_MHz": 2.36}, "Ge4": {"Vzz_1e21_V_per_m2": -0.47, "asymmetry": 0.95, "Vzz_axis": "towards a neighbouring Si", "isotope": "73Ge", "quadrupole_coupling_size_MHz": 2.22, "highest_NQR_line_MHz": 0.341}, "Ge5": {"Vzz_1e21_V_per_m2": -2.79, "asymmetry": 0.49, "Vzz_axis": "towards a neighbouring Si", "isotope": "73Ge", "quadrupole_coupling_size_MHz": 13.2, "highest_NQR_line_MHz": 2.16}, "Ge6": {"Vzz_1e21_V_per_m2": -1.36, "asymmetry": 0.16, "Vzz_axis": "at 18° to its shortest bond (to Si)", "isotope": "73Ge", "quadrupole_coupling_size_MHz": 6.44, "highest_NQR_line_MHz": 1.07}, "Ge7": {"Vzz_1e21_V_per_m2": -1.94, "asymmetry": 0.57, "Vzz_axis": "towards a neighbouring Si", "isotope": "73Ge", "quadrupole_coupling_size_MHz": 9.19, "highest_NQR_line_MHz": 1.49}, "Ge8": {"Vzz_1e21_V_per_m2": 2.47, "asymmetry": 0.56, "Vzz_axis": "towards a neighbouring Ge", "isotope": "73Ge", "quadrupole_coupling_size_MHz": 11.7, "highest_NQR_line_MHz": 1.9}, "Ge9": {"Vzz_1e21_V_per_m2": 2.61, "asymmetry": 0.19, "Vzz_axis": "towards a neighbouring Ge", "isotope": "73Ge", "quadrupole_coupling_size_MHz": 12.4, "highest_NQR_line_MHz": 2.05}, "Ge10": {"Vzz_1e21_V_per_m2": -2.04, "asymmetry": 0.81, "Vzz_axis": "towards a neighbouring Si", "isotope": "73Ge", "quadrupole_coupling_size_MHz": 9.66, "highest_NQR_line_MHz": 1.52}, "Ge11": {"Vzz_1e21_V_per_m2": -2.1, "asymmetry": 0.23, "Vzz_axis": "towards a neighbouring Si", "isotope": "73Ge", "quadrupole_coupling_size_MHz": 9.97, "highest_NQR_line_MHz": 1.65}, "Ge12": {"Vzz_1e21_V_per_m2": -1.19, "asymmetry": 0.32, "Vzz_axis": "towards a neighbouring Si", "isotope": "73Ge", "quadrupole_coupling_size_MHz": 5.62, "highest_NQR_line_MHz": 0.929}, "Ge13": {"Vzz_1e21_V_per_m2": 0.42, "asymmetry": 0.34, "Vzz_axis": "at 46° to its shortest bond (to Si)", "isotope": "73Ge", "quadrupole_coupling_size_MHz": 2.01, "highest_NQR_line_MHz": 0.333}, "Ge14": {"Vzz_1e21_V_per_m2": 2.29, "asymmetry": 0.31, "Vzz_axis": "towards a neighbouring Ge", "isotope": "73Ge", "quadrupole_coupling_size_MHz": 10.9, "highest_NQR_line_MHz": 1.8}, "Si1": {"Vzz_1e21_V_per_m2": -0.31, "asymmetry": 0.12}, "Si2": {"Vzz_1e21_V_per_m2": -0.99, "asymmetry": 0.08}, "Si3": {"Vzz_1e21_V_per_m2": -0.81, "asymmetry": 0.1}, "Si4": {"Vzz_1e21_V_per_m2": 0.75, "asymmetry": 0.62}, "Si5": {"Vzz_1e21_V_per_m2": 0.98, "asymmetry": 0.56}, "Si6": {"Vzz_1e21_V_per_m2": 0.61, "asymmetry": 0.93}, "Si7": {"Vzz_1e21_V_per_m2": 3.91, "asymmetry": 0.45}, "Si8": {"Vzz_1e21_V_per_m2": 1.09, "asymmetry": 0.18}, "Si9": {"Vzz_1e21_V_per_m2": 0.87, "asymmetry": 0.4}, "Si10": {"Vzz_1e21_V_per_m2": 0.73, "asymmetry": 0.16}, "Si11": {"Vzz_1e21_V_per_m2": -0.27, "asymmetry": 0.44}, "Si12": {"Vzz_1e21_V_per_m2": -0.84, "asymmetry": 0.22}, "Si13": {"Vzz_1e21_V_per_m2": -0.82, "asymmetry": 0.89}, "Si14": {"Vzz_1e21_V_per_m2": 3.0, "asymmetry": 0.45}, "Si15": {"Vzz_1e21_V_per_m2": -0.84, "asymmetry": 0.09}, "Si16": {"Vzz_1e21_V_per_m2": -1.02, "asymmetry": 0.51}, "Si17": {"Vzz_1e21_V_per_m2": 3.12, "asymmetry": 0.19}, "P": {"Vzz_1e21_V_per_m2": 1.91, "asymmetry": 0.66}}}, "ground_state": {"method": "r²SCAN", "program": "dft", "energy_above_hull_meV_per_atom": 34, "magnetic_order": "none"}, "notes_on_the_results": {"notes": ["At Ge4, a coarser mesh of k-points changes the gradient by 7%.", "By Löwdin's projections, Ge3's p orbital along the axis of Vzz holds 0.91 electrons, and the two across it 0.94 each on average; Ge5's p orbital along the axis of Vzz holds 0.93 electrons, and the two across it 0.90 each on average; Ge9's p orbital along the axis of Vzz holds 0.91 electrons, and the two across it 0.94 each on average. These counts move charge from anions to cations, so they compare only between sites with like neighbours, and to about 0.03 electron. In our tests an imbalance of under 0.2 electron followed the gradient poorly.", "At Si1, Si2, Si3, Si4, Si5, Si6, Si7, Si8, Si9, Si10, Si11, Si12, Si13, Si14, Si15, Si16, Si17 and P, a coarser mesh of k-points may change the gradient by up to a quarter, or by 0.04 × 10²¹ V/m² where it is small.", "Where the asymmetry is near 1, Vzz's sign and axis say little."]}, "run_times": {"this_property": ["r²SCAN single point with electric field gradients, 2 runs (32 atoms): 25 s (80 k-points) and 69 s (160 k-points) on 16 vCPUs (Intel Xeon).", "r²SCAN single point (32 atoms, 140 k-points): 2.4 min on 16 vCPUs (Intel Xeon).", "Together these used 64 vCPU-minutes."]}}